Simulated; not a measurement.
{"formula": "Li5IrO4", "space_group": "C2/m", "property": "relaxed structure and formation energy", "method": {"name": "r²SCAN", "program": "dft", "known_error": "On oxides and halides in our tests, it missed measured formation enthalpies by 0.07 eV per atom and volumes by 1% on average. Its competing phases and elements may have used any of our builds. Put on one zero, their energies agreed within 0.13 meV per atom in nine of ten, but about one magnetic run in fifty ended in another state."}, "notes": ["A learned potential took the relaxation's first steps, and DFT finished it. No distortion of lower symmetry was looked for, except any that an order of spins or orbitals brings, so the crystal may be unstable against one.", "The values with spin–orbit coupling rest on a further run, with no atom moved and the spins started along c. All the others leave it out.", "The hull is built from a list of measured and predicted phases of these elements, in the same method. Most of those were relaxed by a learned potential and then loosely by DFT, which in a few left the potential's cell as it was.", "In our tests the cohesive energies of 22 transition metals missed by 0.4 eV per atom on average, and a compound carries its elements' errors in proportion.", "A label such as Li1 counts that element's sites, in the structure's order.", "The formation energy is relative to bcc Li, fcc Ir and O₂ molecules.", "Its gap is called direct or indirect in the zone of the magnetic cell, which is twice as large as the crystal's primitive cell and folds its bands.", "The magnetic orders were compared without spin–orbit coupling, which is strong on Ir, and can change which is lowest.", "r²SCAN can choose the wrong magnetic order, or give one to a crystal that really has none."], "caution": "Some of these results are doubtful; see the notes after them.", "values": {"formation_energy_eV_per_atom": -1.719, "energy_above_hull_meV_per_atom": 28, "cohesive_energy_eV_per_atom": 4.36, "band_gap_eV": 0.41, "gap_is_direct": false, "least_direct_gap_eV": 0.61, "density_g_per_cm3": 4.85, "volume_Å3_per_atom": 9.96, "magnetic_order": "antiferromagnetic", "kind_of_order_is_decided_in_this_method": true, "net_moment_μB_per_formula_unit": 0.0, "formation_energy_with_spin_orbit_eV_per_atom": -1.726, "band_gap_with_spin_orbit_eV": 0.45, "dimensions_of_bonding": 3, "is_polar": false, "nearest_neighbours_Å": {"Li–O": 1.94, "Ir–O": 1.97}, "neighbours": {"Li1": "4 O at 2.00 Å [LiO₄ square, angles 85 to 95°]", "Li2": "4 O (2 at 1.94 and 2 at 1.96 Å) [LiO₄, with angles of 98, 102 and 142°]", "Li3": "4 O (2 at 1.95 and 2 at 1.99 Å) [LiO₄, with angles of 91, 101 and 149°]", "Ir": "4 O at 1.97 Å [IrO₄ square, angles 87 to 93°]", "O": "5 Li at 1.94 to 2.00 Å and 1 Ir at 1.97 Å"}, "shortest_distances_of_other_pairs_Å": {"Li–Li": 2.44, "Li–Ir": 2.74}, "lowest_mixture_of_other_formulas": [{"formula": "Li2O", "space_group": "Fm-3m", "share_of_atoms": 0.48, "formation_energy_eV_per_atom": -1.982, "structure_is_from": "the Materials Project"}, {"formula": "Li3IrO4", "space_group": "C2/m", "share_of_atoms": 0.48, "formation_energy_eV_per_atom": -1.658, "structure_is_from": "OQMD"}, {"formula": "Ir", "share_of_atoms": 0.04}], "energy_above_that_mixture_meV_per_atom": 28}, "structure": {"cell": {"a": 4.708, "b": 9.23, "c": 4.72, "beta": 103.87}, "sites": [["Li", "2a", 0, 0, 0], ["Li", "4g", 0, 0.2855, 0], ["Li", "4h", 0, 0.2026, 0.5], ["Ir", "2d", 0, 0.5, 0.5], ["O", "8j", 0.2426, 0.3536, 0.7481]], "relaxed_in": "r²SCAN", "before_relaxation": {"source": "a calculated one, made by putting other elements into a structure from the Materials Project or the Crystallography Open Database and relaxing it with the learned potential PET-OMat", "space_group": "C2/m", "cell": {"a": 4.753, "b": 9.349, "c": 4.76, "beta": 104.59}, "sites": [["Li", "2a", 0, 0, 0], ["Li", "4g", 0, 0.2862, 0], ["Li", "4h", 0, 0.2027, 0.5], ["Ir", "2d", 0, 0.5, 0.5], ["O", "8j", 0.2422, 0.3523, 0.7472]]}}, "notes_on_the_results": {"notes": ["Through its 4 O, Li1 shares edges with 2 Li and 2 Ir, and corners with 12 Li (Li–O–Li 99 to 178°). Through its 4 O, Li2 shares edges with 5 Li, and corners with 6 Li (Li–O–Li 95 to 146°) and 4 Ir. Through its 4 O, Li3 shares edges with 4 Li and 1 Ir, and corners with 8 Li (Li–O–Li 95 to 178°) and 2 Ir. Through its 4 O, Ir shares edges with 4 Li, and corners with 12 Li.", "Another structure of this formula, one built by analogy in space group Fmm2, lies 132 meV per atom above the crystal.", "Without a U, the gap in r²SCAN of a compound with moments on an open d shell can be several times too narrow."]}, "run_times": {"relaxation_and_ground_state": ["The learned potential PET-MAD, first guess at the structure, which DFT may not use (10 atoms): 13 s on 4 vCPUs (AMD EPYC).", "r²SCAN single point, 7 runs (10 atoms): from 6 s (135 k-points, light settings) to 15 s (192 k-points, spin-polarised, light settings) on 4 vCPUs (Intel Xeon), summing to 77 s.", "r²SCAN single point, 9 runs (spin-polarised): from 4 s (10 atoms, 384 k-points) to 16 s (40 atoms, 48 k-points, light settings) on 16 vCPUs, summing to 85 s.", "r²SCAN relaxation (10 atoms, 192 k-points, spin-polarised, 7 steps): 9 s on 16 vCPUs (Intel Xeon).", "r²SCAN single point with band energies, 3 runs (20 atoms, spin-polarised): from 10 s (75 k-points, bands at 13 k-points) to 30 s (216 k-points, bands at 174 k-points) on 16 vCPUs (Intel Xeon), summing to 57 s.", "r²SCAN+SOC single point with band energies (20 atoms, 75 k-points, bands at 13 k-points): 21 s on 16 vCPUs (Intel Xeon).", "Together these used 52 vCPU-minutes."]}}